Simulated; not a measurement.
{"formula": "ZrAs2Se", "space_group": "P4mm", "property": "electric field gradients and quadrupole couplings", "method": {"name": "r²SCAN+rVV10", "program": "dft", "known_error": "In our tests on 74 crystals, 83 quadrupole couplings of various elements lay typically 10% from the measured ones, and within 25% four times in five, though small ones can be far off."}, "notes": ["The gradients are for atoms at rest. Vzz is the tensor's principal value of largest size. A coupling is the size of eQVzz/h, for the isotope's tabulated quadrupole moment Q (Stone, IAEA, INDC(NDS)-0833, 2021)."], "caution": "Some of these results are doubtful; see the notes after them.", "values": {"sites": {"Zr": {"Vzz_1e21_V_per_m2": 6.48, "asymmetry": 0.01, "isotope": "91Zr", "quadrupole_coupling_size_MHz": 27.6, "highest_NQR_line_MHz": 8.27}, "As": {"Vzz_1e21_V_per_m2": -24.7, "asymmetry": 0.01, "Vzz_axis": "along c", "isotope": "75As", "quadrupole_coupling_size_MHz": 186, "highest_NQR_line_MHz": 92.8}, "Se": {"Vzz_1e21_V_per_m2": -6.25, "asymmetry": 0.01}}}, "structure": {"cell": {"a": 3.632, "c": 6.881}, "sites": [["Zr", "1a", 0, 0, 0], ["As", "2c", 0.5, 0, 0.3236], ["Se", "1b", 0.5, 0.5, 0.8394]], "relaxed_in": "r²SCAN+rVV10", "starting_structure": "a calculated one from the Alexandria database"}, "ground_state": {"method": "r²SCAN+rVV10", "program": "dft", "energy_above_hull_meV_per_atom": 127, "magnetic_order": "none"}, "notes_on_the_results": {"notes": ["By Löwdin's projections, As's p orbital along the axis of Vzz holds 1.40 electrons, and the two across it 0.98 each on average. These counts move charge from anions to cations, so they compare only between sites with like neighbours, and to about 0.03 electron. In our tests such counts followed large changes of a gradient, but not always those of about 10%.", "At Zr and Se, a coarser mesh of k-points may change the gradient by up to a quarter, or by 0.04 × 10²¹ V/m² where it is small.", "The remaining notes are on the crystal's structure and ground state.", "The crystal's relaxation began in space group Pm with 4 atoms in the primitive cell, and ended within 0.03 Å of the higher symmetry of space group P4mm."]}, "run_times": {"this_property": ["r²SCAN+rVV10 single point with electric field gradients, 2 runs (4 atoms): 28 s (4,096 k-points) and 53 s (10,648 k-points) on 16 vCPUs (AMD EPYC).", "r²SCAN+rVV10 single point (4 atoms, 2,352 k-points): 16 s on 16 vCPUs (AMD EPYC).", "Together these used 26 vCPU-minutes."]}}